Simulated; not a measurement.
{"formula": "InTaSe2", "space_group": "P-6m2", "property": "electric field gradients and quadrupole couplings", "method": {"name": "r²SCAN", "program": "dft", "known_error": "In our tests on 74 crystals, 83 quadrupole couplings of various elements lay typically 10% from the measured ones, and within 25% four times in five, though small ones can be far off."}, "notes": ["The gradients are for atoms at rest. Vzz is the tensor's principal value of largest size. A coupling is the size of eQVzz/h, for the isotope's tabulated quadrupole moment Q (Stone, IAEA, INDC(NDS)-0833, 2021).", "Spin–orbit coupling is left out, which can move the gradients at and beside In and Ta. In our tests it moved some heavy elements' by next to nothing, and Bi's in Bi₂Se₃ by over half."], "caution": "Some of these results are doubtful; see the notes after them.", "values": {"sites": {"In": {"Vzz_1e21_V_per_m2": 5.53, "asymmetry": 0.0, "Vzz_axis": "along c (towards a neighbouring Se)", "isotope": "115In", "quadrupole_coupling_size_MHz": 103, "highest_NQR_line_MHz": 17.2}, "Ta": {"Vzz_1e21_V_per_m2": -12.0, "asymmetry": 0.0, "isotope": "181Ta", "quadrupole_coupling_size_MHz": 922, "highest_NQR_line_MHz": 198}, "Se": {"Vzz_1e21_V_per_m2": 2.05, "asymmetry": 0.0}}}, "structure": {"cell": {"a": 3.435, "c": 9.345}, "sites": [["In", "1a", 0, 0, 0], ["Ta", "1d", "1/3", "2/3", 0.5], ["Se", "2g", 0, 0, 0.3225]], "relaxed_in": "r²SCAN", "starting_structure": "a calculated one from the Materials Project"}, "ground_state": {"method": "r²SCAN", "program": "dft", "energy_above_hull_meV_per_atom": 0, "magnetic_order": "none"}, "notes_on_the_results": {"notes": ["By Löwdin's projections, In's p orbital along the axis of Vzz holds 0.42 electrons, and the two across it 0.55 each on average. These counts move charge from anions to cations, so they compare only between sites with like neighbours, and to about 0.03 electron. So small an imbalance says little about the gradient.", "At Ta and Se, a coarser mesh of k-points may change the gradient by up to a quarter, or by 0.04 × 10²¹ V/m² where it is small."]}, "run_times": {"this_property": ["r²SCAN single point with electric field gradients (4 atoms, 13,068 k-points): 26 s on 16 vCPUs (AMD EPYC).", "r²SCAN single point with electric field gradients (4 atoms, 5,184 k-points): 17 s on 4 vCPUs (AMD EPYC).", "r²SCAN single point (4 atoms, 2,527 k-points): 27 s on 4 vCPUs (AMD EPYC).", "Together these used 9.9 vCPU-minutes."]}}